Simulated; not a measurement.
{"formula": "CuBr", "space_group": "F-43m", "property": "the electronic and static permittivities, Born charges and optical vibrations at Γ", "method": {"name": "the dielectric response, starting from the crystal as relaxed in r²SCAN0", "program": "our DFT code", "run_in": "r²SCAN0", "as_run": ["Our DFT code calculated the response to a field and the vibrations at Γ by perturbation theory in r²SCAN0, for the relaxed crystal."], "by_quantity": ["birefringence: r²SCAN0, of the electrons alone, at long wavelengths; in size", "refractive index: r²SCAN0, of the electrons alone, at long wavelengths"], "in_general": "Perturbation theory gives the electronic permittivity and, except in most magnets, the Born charges. Where it can't take the ground state's functional, another stands in. Harmonic vibrations give the ions' part. Against measurements, r²SCAN's electronic permittivity was typically 5% off (HSE06's 2%), at worst 31% high or 66% low, and the top frequency 3%. Across 120 crystals, r²SCAN's static permittivity was typically 4% off below 20, and 21% above. Our DFT code gives the electrons' response and force constants. A repeat uses VASP. Our own scripts take slopes where runs give only forces or Berry phases, impose symmetry and sum rules, find the modes, and apply Gonze and Lee's formulas."}, "notes": ["Our DFT code calculated the response to a field and the vibrations at Γ by perturbation theory in r²SCAN0, for the relaxed crystal."], "values": {"electronic_permittivity": 3.96, "static_permittivity": 6.0, "refractive_index": 1.989, "birefringence": 0, "lowest_optical_vibration_at_Γ_in_cm⁻¹": 133, "highest_vibration_at_Γ_without_the_longitudinal_shift_in_cm⁻¹": 133, "highest_vibration_at_Γ_with_the_longitudinal_shift_in_cm⁻¹": 164}, "structure": {"cell": {"a": 5.692}, "sites": [["Cu", "4a", 0, 0, 0], ["Br", "4c", 0.25, 0.25, 0.25]], "relaxed_in": "r²SCAN0", "starting_structure": "a measured one from the Crystallography Open Database"}, "notes_on_the_results": {"notes": ["Electronic permittivity ε∞, with the ions held: 3.96. Well below the gap and above the vibrations, the mean gives a refractive index of 1.989.", "Born charges in e, as means over directions: Cu +1.10, Br −1.10.", "Static permittivity, with the ions free and the cell held: 6.03. The ions' part comes from the vibration at 133 cm⁻¹, whose kinetic energy is 56% Cu and 44% Br.", "Optical vibrations at Γ, without the longitudinal shift, in cm⁻¹: 133* (×3). Those marked * are infrared-active. With the field that a long polar wave brings, the highest frequency in any direction is 164 cm⁻¹."]}, "run_times": {"this_calculation": ["Our DFT code, r²SCAN0 DFPT Γ-point phonons with their ground state (2 atoms, 8×8×8 k-mesh): 70 s on 16 vCPUs (Intel Xeon).", "Our DFT code, r²SCAN0 single point (2 atoms, 6×6×6 k-mesh): 4 s on 16 vCPUs (Intel Xeon).", "Our DFT code, r²SCAN0 DFPT permittivity and Born charges with their ground state (2 atoms, 6×6×6 k-mesh): 19 s on 16 vCPUs (Intel Xeon).", "Together these used 25 vCPU-minutes."]}}